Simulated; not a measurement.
{"formula": "Ca3C3Se", "space_group": "P1", "property": "orbital make-up of the electronic states", "method": {"name": "r²SCAN, with Löwdin's projections of the states", "program": "our DFT code", "known_error": "In our tests on 61 crystals, our DFT code and VASP agreed within 0.05 eV on a centre and 1 point on a share nine times in ten, but another choice of orbitals often changes a share by 10 to 60% of itself, and typically moves a centre by 0.1 eV, or by 0.3 for an early metal's d and 0.7 for a metal's p."}, "notes": ["Our DFT code projects the states on free atoms' orbitals, made orthogonal by Löwdin's method, and our own script averages over energy, so counts and shares are approximate.", "A shell's centre is the mean energy of the middle 80% of its filled states, over all its element's atoms, and its marks are the means around their 10% and 90% points. Its count includes its share of the bonds, so a formally empty shell has one too.", "Energies are from the valence-band top, and states are counted down to −17 eV. A shell may have gaps between its marks, so its centre is a mean and needn't be a level. Weight in a distant band can pull a mark far out, and the centre too.", "The shares of the highest filled and the lowest empty state are means over any states that are degenerate with them. Those within 0.3 eV can differ, since a flatter band nearby can outweigh that state.", "The rest of the states lies in shells that aren't named, such as most elements' outer s, or in no orbital, as between the atoms. Most metals' empty p shells aren't projected on, so their neighbours' counts and shares take in part of that weight.", "The empty d shell of Ca is projected on for the shares, and not for the counts.", "The d shell of Ca is wide enough to take in part of the neighbours' states, so its weight in the filled states can be too high.", "These states are calculated without spin–orbit coupling, which would split Se 4p."], "caution": "The crystal's structure or ground state is in some doubt; see the notes after the results.", "structure": {"cell": {"a": 3.883, "b": 5.517, "c": 6.851, "alpha": 101.23, "beta": 106.39, "gamma": 108.14}, "sites": [["Ca", "1a", 0, 0, 0], ["Ca", "1a", 0.0215, 0.3741, 0.6708], ["Ca", "1a", 0.5132, 0.6645, 0.3814], ["C", "1a", 0.2139, 0.8382, 0.6595], ["C", "1a", 0.2653, 0.0049, 0.5422], ["C", "1a", 0.3083, 0.1619, 0.42], ["Se", "1a", 0.7444, 0.4644, 0.0339]], "relaxed_in": "r²SCAN", "starting_structure": "a calculated one from the Open Quantum Materials Database"}, "values": {"filled_shells": {"C 2p": {"electrons_per_atom": 3.6, "centre_eV": null, "lower_mark_eV": null, "upper_mark_eV": -0.7}, "Se 4p": {"electrons_per_atom": 5.4, "centre_eV": -3.08, "lower_mark_eV": -4.4, "upper_mark_eV": -2.3}}, "shares_within_0.3_eV_of_the_valence_band_top_percent": {"C 2p": 76, "Ca 3d": 17, "Se 4p": 4, "the rest": 2}, "shares_within_0.3_eV_of_the_conduction_band_bottom_percent": {"Ca 3d": 69, "C 2p": 17, "Se 4p": 1, "the rest": 13}, "shares_of_the_highest_filled_state_percent": {"C 2p": 78, "Ca 3d": 12, "Se 4p": 8, "the rest": 2}, "shares_of_the_lowest_empty_state_percent": {"Ca 3d": 69, "C 2p": 18, "the rest": 14}}, "ground_state": {"method": "r²SCAN", "program": "our DFT code", "energy_above_hull_meV_per_atom": 104, "magnetic_order": "none"}, "notes_on_the_results": {"notes": ["Part of C 2p lies far down, among the s bands, which pull its lower mark down to −10.5 eV, and can pull its centre too, which comes out at −3.95 eV, so neither is given as a value.", "The remaining notes are on the crystal's structure and ground state.", "Another structure of this formula, one from OQMD in space group P-6m2, lies 10 meV per atom below the crystal.", "At its size, the gap in r²SCAN is typically 20 to 40% too narrow, by our tests, and can be under half the real one."]}, "run_times": {"this_property": ["Our DFT code, r²SCAN single point with density of states, 2 runs (7 atoms, 140 k-points, 1,584-point k-mesh for the density of states): 62 to 64 s each on 16 vCPUs (Intel Xeon).", "Of these, the runs added for the analysis of the shells (methods run: r²SCAN) used 17 vCPU-minutes.", "Of these, the runs added for the analysis of the band edges (methods run: r²SCAN) used 17 vCPU-minutes.", "A calculation may also rest on runs that weren't added for it."]}}